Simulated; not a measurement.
{"formula": "CrPSeS3", "space_group": "C2/m", "property": "relaxed structure and formation energy", "method": {"name": "r²SCAN+rVV10", "program": "dft", "known_error": "On layered crystals in our tests, it missed measured formation enthalpies by 0.08 eV per atom and volumes by 1.9% on average. Its competing phases and elements may have used any of our builds. Put on one zero, their energies agreed within 0.13 meV per atom in nine of ten, but about one magnetic run in fifty ended in another state."}, "notes": ["A learned potential took the relaxation's first steps, and DFT finished it. No distortion of lower symmetry was looked for, except any that an order of spins or orbitals brings, so the crystal may be unstable against one.", "The hull is built from a list of measured and predicted phases of these elements, in the same method. Most of those were relaxed by a learned potential and then loosely by DFT, which in a few left the potential's cell as it was.", "In our tests the cohesive energies of 22 transition metals missed by 0.4 eV per atom on average, and a compound carries its elements' errors in proportion.", "A label such as S1 counts that element's sites, in the structure's order.", "Its gap is called direct or indirect in the zone of the magnetic cell, which is twice as large as the crystal's primitive cell and folds its bands.", "Without a U, the gap in r²SCAN+rVV10 of a compound with moments on an open d shell can be several times too narrow.", "r²SCAN+rVV10 can choose the wrong magnetic order, or give one to a crystal that really has none."], "caution": "Some of these results are doubtful; see the notes after them.", "structure": {"cell": {"a": 11.005, "b": 7.405, "c": 6.162, "beta": 92.78}, "sites": [["Cr", "4g", 0, 0.2493, 0], ["P", "4i", 0.2059, 0, 0.8392], ["Se", "4i", 0.1304, 0, 0.1711], ["S", "4i", 0.394, 0, 0.8056], ["S", "8j", 0.135, 0.2298, 0.7072]], "relaxed_in": "r²SCAN+rVV10", "before_relaxation": {"source": "a calculated one from the Open Quantum Materials Database", "space_group": "C2/m", "cell": {"a": 11.027, "b": 7.446, "c": 6.412, "beta": 93.01}, "sites": [["Cr", "4g", 0, 0.2487, 0], ["P", "4i", 0.2075, 0, 0.845], ["Se", "4i", 0.1295, 0, 0.1658], ["S", "4i", 0.3958, 0, 0.8131], ["S", "8j", 0.1352, 0.2301, 0.7201]]}}, "values": {"formation_energy_eV_per_atom": -0.574, "energy_above_hull_meV_per_atom": 3, "cohesive_energy_eV_per_atom": 3.78, "band_gap_eV": 1.32, "gap_is_direct": true, "least_direct_gap_eV": 1.32, "density_g_per_cm3": 3.42, "volume_Å3_per_atom": 20.9, "magnetic_order": "antiferromagnetic", "kind_of_order_is_decided_in_this_method": false, "net_moment_μB_per_formula_unit": 0.0, "dimensions_of_bonding": 2, "is_polar": false, "nearest_neighbours_Å": {"P–S": 2.03, "P–Se": 2.24, "Cr–S": 2.4}, "neighbours": {"Cr": "4 S (2 at 2.40 and 2 at 2.47 Å) and 2 Se at 2.54 Å [CrS₄Se₂ octahedron, angles 83 to 97°]", "P": "3 S (2 at 2.03 and 1 at 2.09 Å) and 1 Se at 2.24 Å", "Se": "1 P at 2.24 Å and 2 Cr at 2.54 Å", "S1": "1 P at 2.09 Å and 2 Cr at 2.47 Å", "S2": "1 P at 2.03 Å and 1 Cr at 2.40 Å (P–S–Cr 89°)"}, "shortest_distances_of_other_pairs_Å": {"Cr–Cr": 3.69}, "lowest_mixture_of_other_formulas": [{"formula": "CrPS4", "space_group": "C2/m", "share_of_atoms": 0.5, "formation_energy_eV_per_atom": -0.625}, {"formula": "CrPSe2S2", "space_group": "C2/m", "share_of_atoms": 0.5, "formation_energy_eV_per_atom": -0.53, "structure_is_from": "OQMD"}], "energy_above_that_mixture_meV_per_atom": 3}, "notes_on_the_results": {"notes": ["Through its 2 Se and 4 S, Cr shares edges with 2 Cr and 2 P, and corners with 2 P. Through its 1 Se and 3 S, P shares edges with 2 Cr, and corners with 2 Cr.", "The strongest bonds, judged by their lengths, form layers, and the shortest contact between those is S–S at 3.69 Å.", "The formation energy is relative to antiferromagnetic bcc Cr, black P (measured enthalpies usually start from red P or else from white P, which lies higher), trigonal Se and orthorhombic S₈.", "Another structure of this formula, one from OQMD in space group C2/m too, lies 2 meV per atom below the crystal, which counts as a tie, and its volume is about 2% larger.", "The magnetic order is undecided, since the lowest states are too close to rank with confidence."]}, "run_times": {"relaxation_and_ground_state": ["The learned potential PET-OMat, first guess at the structure, which DFT may not use (12 atoms): 9 s on 4 vCPUs (AMD EPYC).", "r²SCAN+rVV10 single point, 7 runs (12 atoms): from 9 s (36 k-points, light settings) to 16 s (36 k-points, spin-polarised, light settings) on 4 vCPUs (AMD EPYC), summing to 90 s.", "r²SCAN+rVV10 single point, 11 runs (spin-polarised, light settings): from 7 s (24 atoms, 18 k-points) to 16 s (48 atoms, 12 k-points) on 16 vCPUs (AMD EPYC), summing to 1.8 min.", "r²SCAN+rVV10 relaxation, 5 runs (spin-polarised): from 6 s (12 atoms, 36 k-points, 2 steps) to 22 s (24 atoms, 98 k-points, 2 steps) on 16 vCPUs (AMD EPYC), summing to 76 s.", "r²SCAN+rVV10 single point with band energies, 2 runs (24 atoms, 98 k-points, spin-polarised): 19 s (bands at 6 k-points) and 35 s (bands at 53 k-points) on 16 vCPUs (AMD EPYC).", "Together these used 70 vCPU-minutes."]}}